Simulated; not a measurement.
{"formula": "RuIn3", "space_group": "P4_2/mnm", "property": "refractive index and optical absorption", "method": {"name": "r²SCAN by independent particles, moved to HSE06's gap, without excitons, local fields, phonons or spin–orbit coupling", "program": "dft", "known_error": "In our tests on 54 crystals with direct gaps over 1.2 eV, it missed the refractive index measured below the gap by 3% on average, while Abbe numbers were about a quarter too high, and absorption near the edge was often only half the measured."}, "notes": ["The onsets share the error of HSE06's gap. In our tests on 13 compounds of Ru, Rh or Os without moments, to which it gave under 2.3 eV, HSE06's gap was always wider than the measured one, by 0.35 eV on average.", "Coordinates of k are in the reciprocal axes of the conventional cell.", "The remaining notes are on the crystal's structure and ground state.", "In an intermetallic compound, boride, carbide or silicide of a transition metal, the gap in r²SCAN can be too wide as well as too narrow."], "caution": "Some of these results are doubtful; see the notes after them.", "values": {"refractive_index_at_long_wavelengths": 4.37, "electronic_permittivity": 19.1, "refractive_index_at_589_nm": 4.78, "refractive_index_at_589_nm_by_polarisation": {"across c": 5.16, "along c": 3.94}, "birefringence_at_long_wavelengths": 0.022, "birefringence_at_589_nm": 1.222, "abbe_number": null, "onset_of_direct_absorption_at_1_per_μm_eV": 1.14, "onset_above_band_gap_eV": 0.58, "onset_of_direct_absorption_at_10_per_μm_eV": 1.2, "direct_absorption_at_589_nm_per_μm": 32, "efficiency_of_an_ideal_solar_cell_0.5_μm_thick_by_direct_absorption_percent": 11.4}, "structure": {"cell": {"a": 7.022, "c": 7.298}, "sites": [["Ru", "4f", 0.156, 0.156, 0], ["In", "4c", 0, 0.5, 0], ["In", "8j", 0.3448, 0.3448, 0.2636]], "relaxed_in": "r²SCAN", "starting_structure": "a calculated one from the Materials Project"}, "ground_state": {"method": "r²SCAN", "program": "dft", "energy_above_hull_meV_per_atom": 0, "magnetic_order": "none"}, "notes_on_the_results": {"notes": ["Every transition is moved up by 0.31 eV, which makes the least direct gap 1.08 eV, as in HSE06. The band gap in HSE06 is 0.56 eV, and without phonons nothing is absorbed between the two.", "The transition across r²SCAN's least direct gap, at a point near k = (0.4, 0.4, 0), is weak: its Kane energy 2|p|²/m is 0.01 eV, as a mean over polarisations (0.02 across c and 0.00 along c). The first transition at that point whose mean Kane energy is 1 eV or more lies 1.52 eV higher.", "The polarisations' onsets lie close together: their spread, from where one reaches 1 per μm to where all do, is 0.05 eV.", "Up to 8 eV, the mean ε₂, smoothed, has peaks of 14 at 1.4 eV, 21 at 2.5 eV and 25 at 3.2 eV.", "Light of 589 nm lies above the direct gap, so the index there is the real part of a complex one, which we haven't tested and which can change fast with the wavelength. The mean index doesn't rise from 656 nm to 486, where it is 4.76 and 4.55, so it has no Abbe number.", "Sunlight (AM1.5G) offers 64.2 mA/cm² above the band gap of 0.56 eV, of which a film 500 nm thick on a mirror, with no reflection at its front, absorbs 43.1. With only the radiative loss of a perfect absorber with that gap, a film's efficiency would be 11.4%. That counts only direct absorption. With so indirect a gap a real film also absorbs with a phonon's help, as silicon does, and could be far more efficient.", "The remaining notes are on the crystal's structure and ground state.", "The crystal's relaxation began in space group P-4n2 with 16 atoms in the primitive cell, and ended within 0.03 Å of the higher symmetry of space group P4_2/mnm."]}, "run_times": {"this_property": ["HSE06 single point with band energies (16 atoms, 54 k-points, bands at 7 k-points): 2.6 min on 16 vCPUs (AMD EPYC).", "r²SCAN single point with independent-particle optics, 2 runs (16 atoms, 5×5×5 k-mesh): 21 s (1 k-point for the optics, 44 empty bands) and 16 min (88 empty bands) on 4 vCPUs.", "Together these used 1.8 vCPU-hours."]}}